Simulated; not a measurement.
{"formula": "BaSr2GeI8", "space_group": "P2/m", "property": "electric field gradients and quadrupole couplings", "method": {"name": "r²SCAN+rVV10", "program": "dft", "known_error": "In our tests on 74 crystals, 83 quadrupole couplings of various elements lay typically 10% from the measured ones, and within 25% four times in five, though small ones can be far off."}, "notes": ["The gradients are for atoms at rest. Vzz is the tensor's principal value of largest size. A coupling is the size of eQVzz/h, for the isotope's tabulated quadrupole moment Q (Stone, IAEA, INDC(NDS)-0833, 2021). A site's number counts its element's sites in the structure's order.", "Spin–orbit coupling is left out, which can move the gradients at and beside I. In our tests it moved some heavy elements' by next to nothing, and Bi's in Bi₂Se₃ by over half.", "The remaining notes are on the crystal's structure and ground state.", "The gap of a halide in r²SCAN+rVV10 is typically 25 to 35% too narrow, by our tests.", "With spin–orbit coupling a gap in r²SCAN+rVV10 is usually too narrow, so it needn't be nearer the real one than the gap without."], "values": {"sites": {"Ba": {"Vzz_1e21_V_per_m2": 4.88, "asymmetry": 0.56, "isotope": "137Ba", "quadrupole_coupling_size_MHz": 27.9, "highest_NQR_line_MHz": 14.6}, "Sr": {"Vzz_1e21_V_per_m2": 0.9, "asymmetry": 0.79, "isotope": "87Sr", "quadrupole_coupling_size_MHz": 6.62, "highest_NQR_line_MHz": 1.05}, "Ge": {"Vzz_1e21_V_per_m2": 2.06, "asymmetry": 0.2, "isotope": "73Ge", "quadrupole_coupling_size_MHz": 9.77, "highest_NQR_line_MHz": 1.62}, "I1": {"Vzz_1e21_V_per_m2": -9.52, "asymmetry": 0.15, "Vzz_axis": "at 78° to its shortest bond (to Sr)", "isotope": "127I", "quadrupole_coupling_size_MHz": 158, "highest_NQR_line_MHz": 47.3}, "I2": {"Vzz_1e21_V_per_m2": 29.3, "asymmetry": 0.61, "Vzz_axis": "towards a neighbouring Ge", "isotope": "127I", "quadrupole_coupling_size_MHz": 487, "highest_NQR_line_MHz": 138}, "I3": {"Vzz_1e21_V_per_m2": 26.3, "asymmetry": 0.64, "Vzz_axis": "towards a neighbouring Ge", "isotope": "127I", "quadrupole_coupling_size_MHz": 437, "highest_NQR_line_MHz": 123}}}, "structure": {"cell": {"a": 7.268, "b": 9.667, "c": 7.657, "beta": 90.18}, "sites": [["Ba", "1a", 0, 0, 0], ["Sr", "2l", 0.5, 0.2624, 0.5], ["Ge", "1b", 0, 0.5, 0], ["I", "2m", 0.2545, 0, 0.6311], ["I", "2n", 0.2312, 0.5, 0.6673], ["I", "4o", 0.2469, 0.2787, 0.1454]], "relaxed_in": "r²SCAN+rVV10", "starting_structure": "a calculated one from the Alexandria database"}, "ground_state": {"method": "r²SCAN+rVV10", "program": "dft", "energy_above_hull_meV_per_atom": 75, "magnetic_order": "none"}, "notes_on_the_results": {"notes": ["By Löwdin's projections, I1's p orbital along the axis of Vzz holds 1.85 electrons, and the two across it 1.77 each on average; I2's p orbital along the axis of Vzz holds 1.63 electrons, and the two across it 1.85 each on average; I3's p orbital along the axis of Vzz holds 1.64 electrons, and the two across it 1.84 each on average. These counts move charge from anions to cations, so they compare only between sites with like neighbours, and to about 0.03 electron. In our tests such counts followed large changes of a gradient, but not always those of about 10%."]}, "run_times": {"this_property": ["r²SCAN+rVV10 single point with electric field gradients (12 atoms, 72 k-points): 16 s on 16 vCPUs (Intel Xeon).", "r²SCAN+rVV10 single point (12 atoms, 72 k-points): 21 s on 16 vCPUs (Intel Xeon).", "Together these used 9.9 vCPU-minutes."]}}